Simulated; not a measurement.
{"material": "amorphous Co₆₆B₂₃P₁₁", "nominal_atomic_percent": {"B": 23.0, "Co": 66.0, "P": 11.0}, "how_its_cells_were_made": "The learned potential PET-OMat-S 1.0 cooled 4 melts of about 100 atoms (starting temperature 2400 to 2600 K) at 66 to 72 K/ps, with its pressure corrected to DFT's, to 45% of their starting temperature, and then to 300 K in a few ps. VASP, in r²SCAN at one k-point, with collinear spin from a ferromagnetic start, then relaxed each glass's atoms and volume at 0 K. So fast a quench leaves more disorder than a real glass has, and the composition may really crystallise or unmix.", "cell": "Number 4 of 4. One cell's values scatter about the glass's.", "atoms_in_the_cell": {"B": 23, "Co": 66, "P": 11}, "structure": {"method": "A learned potential's quench, relaxed in r²SCAN by VASP.", "cubic_cell_side_angstrom": 9.871, "positions_angstrom": {"B": [[6.95, 6.12, 7.36], [4.29, 2.67, 7.88], [6.72, 4.54, 8.05], [2.81, 5.37, 9.32], [7.52, 6.15, 0.78], [2.09, 0.53, 1.91], [4.2, 6.51, 9.56], [6.82, 5.94, 3.67], [6.08, 5.82, 1.97], [6.5, 1.8, 0.65], [9.22, 8.62, 1.85], [0.17, 5.71, 7.19], [0.67, 1.65, 7.48], [3.74, 1.15, 1.69], [2.08, 4.26, 5.19], [7.95, 3.22, 7.59], [4.58, 7.41, 5.54], [3.43, 8.05, 0.55], [0.46, 4.26, 6.07], [2.81, 7.0, 6.59], [3.49, 3.76, 6.44], [7.55, 2.89, 2.0], [0.39, 8.07, 5.0]], "Co": [[3.37, 1.43, 3.6], [2.42, 3.19, 8.8], [1.81, 2.65, 6.23], [0.81, 7.43, 3.08], [8.29, 4.57, 9.49], [6.58, 8.08, 7.41], [7.41, 7.53, 2.42], [2.59, 7.36, 8.7], [6.26, 3.95, 0.83], [9.18, 2.54, 5.87], [5.05, 6.98, 3.56], [2.23, 5.16, 7.25], [1.04, 6.0, 5.21], [9.42, 6.73, 1.07], [0.88, 7.74, 7.02], [6.77, 0.71, 4.16], [5.44, 4.47, 3.45], [4.2, 1.75, 6.09], [0.53, 0.29, 5.9], [2.45, 0.82, 7.65], [3.93, 8.82, 6.91], [6.85, 8.15, 4.77], [8.63, 7.31, 6.18], [3.48, 8.95, 2.39], [6.35, 2.68, 8.65], [4.34, 2.42, 0.24], [4.59, 6.43, 7.37], [2.53, 7.99, 4.92], [7.3, 8.13, 0.13], [4.94, 8.39, 9.0], [9.56, 3.2, 2.33], [4.22, 5.16, 1.26], [1.34, 8.68, 1.05], [8.9, 9.04, 3.84], [0.09, 3.5, 7.96], [4.85, 0.78, 8.29], [0.88, 1.41, 9.5], [6.2, 6.05, 5.52], [8.07, 9.8, 6.06], [9.22, 9.5, 9.85], [6.77, 1.97, 6.35], [5.23, 7.48, 1.24], [1.14, 2.29, 4.01], [8.65, 1.34, 7.9], [6.98, 0.33, 9.1], [4.5, 4.45, 8.72], [4.61, 9.31, 4.62], [3.64, 5.56, 5.18], [8.6, 6.7, 8.5], [8.67, 6.45, 4.18], [5.46, 4.0, 6.45], [5.64, 2.13, 2.45], [5.27, 0.14, 0.89], [0.82, 5.5, 9.24], [7.55, 0.23, 1.77], [7.56, 3.16, 4.07], [8.33, 4.85, 6.57], [1.41, 9.68, 3.66], [0.03, 0.82, 2.02], [6.2, 6.08, 9.24], [7.9, 4.96, 2.33], [2.0, 2.46, 1.61], [2.18, 6.46, 1.16], [2.17, 4.56, 3.22], [3.08, 0.12, 0.01], [8.46, 2.18, 0.31]], "P": [[8.75, 8.83, 7.88], [2.68, 0.35, 5.43], [0.14, 5.32, 2.81], [8.95, 1.38, 4.03], [5.82, 9.06, 2.8], [0.51, 3.54, 0.34], [2.94, 6.6, 3.25], [1.27, 9.14, 8.69], [3.8, 3.32, 2.37], [5.85, 9.86, 6.28], [5.48, 2.54, 4.6]]}}, "density": {"method": "The volume that VASP's r²SCAN gave after the learned potential's quench.", "known_error": "Against 31 measured amorphous metals it was 3% high on average, and its root-mean-square error in a change was 9%.", "g_per_cm3": 7.73}}